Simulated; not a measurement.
{"formula": "HfS2", "space_group": "R-3m", "property": "point defect", "of": {"defect": "F on S's site", "site": ["S", "6c", 0, 0, 0.2106]}, "method": {"name": "DD-RSH-CAM supercell at one k-point, with the atoms held where r²SCAN+rVV10 left them after a search in PBEsol, and corrected for its size", "program": "VASP 6.6.1, with our DFT code for the band gap and the permittivities, and pydefect 0.10.1 for the correction", "known_error": "Seventeen donors' levels were 0.19 eV from measured ones on average, but the six deeper than 0.1 eV were 0.4 off and the worst 1.7."}, "notes": ["The remaining notes are on the crystal's structure and ground state.", "The gap in r²SCAN+rVV10 is typically 20 to 30% too narrow, by our tests."], "caution": "Some of these results are doubtful; see the notes after them.", "structure": {"cell": {"a": 3.632, "c": 35.655}, "sites": [["Hf", "6c", 0, 0, 0.0824], ["S", "6c", 0, 0, 0.2106], ["S", "6c", 0, 0, 0.3755]], "relaxed_in": "r²SCAN+rVV10", "starting_structure": "a calculated one from the Alexandria database"}, "values": {"stable_charges": null, "transition_levels": null}, "ground_state": {"method": "r²SCAN+rVV10", "program": "our DFT code", "energy_above_hull_meV_per_atom": 0, "magnetic_order": "none"}, "notes_on_the_results": {"notes": ["Charges from +1 to −1 were calculated, in a supercell of 48 atoms whose images lie 9.6 Å apart. There, at one mean-value k-point, away from Γ, VASP relaxed nine defect structures with PBEsol, and then, with r²SCAN+rVV10, the best at each charge that the defect held. A relaxation stops, often at its first step in the second functional, once it is predicted to gain under 4 meV more in the first or 8 meV in the second, and that gain is counted. One that runs out of steps may have up to 50 meV left. The size correction (after Kumagai and Oba) uses a static permittivity of 5 to 36 by axis. Of two sites it is on the one that is lowest at a charge of +1, by 0.04 eV in PBEsol. Its other charges were started only there, and on another site its levels may differ.", "VASP then ran DD-RSH-CAM on two of the defect's structures and on the perfect cell, with the atoms held. Those are the states that were stable in r²SCAN or might become so, and the hybrid hasn't tested any other charge. The valence-band top is the perfect cell's highest level, moved by r²SCAN's step from its k-point to the true top, and the gap of 2.1 eV is DD-RSH-CAM's by our DFT code. These values leave out spin–orbit coupling, which hardly changes the ground state's gap. DD-RSH-CAM's share of exact exchange falls from 100% at short range to 14% at long range, which is the inverse of the crystal's electronic permittivity, and is half way between at 0.4 Å. Where a band edge is made of d levels whose shell isn't full, DD-RSH-CAM's gap can be far too wide: by 1 to 3 eV in the monoxides from MnO to NiO (Liu et al., 2020, J. Phys.: Condens. Matter 32, 015502). In our tests it is 0.7 eV too wide in TiO₂, whose shell is empty, and in LiCoO₂, whose cobalt has no moment, it is 6.5 eV where HSE06 gives 4.2.", "Its levels in DD-RSH-CAM aren't settled, since at a charge of 0 a carrier has a wide orbital, which in so small a cell gains up to 0.2 eV too much by exchange with itself.", "Counting from the valence-band top, the study from r²SCAN+rVV10's energies, in HSE06's gap of 1.8 eV, has (+1/0) shallow, about 0.021 eV from the conduction-band bottom by a hydrogen-like model.", "These further numbers aren't settled. By DD-RSH-CAM's own states, at +1 and 0, (+1/0) lies 0.17 eV below the conduction-band bottom. The energy of so spread an electron depends on the cell. At its one k-point, the perfect crystal's lowest empty level lies 0.24 eV above the conduction-band bottom, and the electron gains up to 0.24 eV by exchange with itself."]}, "run_times": {"this_property": ["Our DFT code, r²SCAN DFPT permittivity and Born charges with their ground state (6 atoms, 128 k-points, further k-points of its own for the field's response): 44 s on 4 vCPUs (AMD EPYC).", "Our DFT code, RPA@r²SCAN dielectric matrix at one q-point with its ground state (6 atoms, 16 k-points, 1,219 empty bands, 150 eV screening cutoff): 18 s on 16 vCPUs (AMD EPYC).", "Our DFT code, DD-RSH-CAM single point (6 atoms, 128 k-points): 29 s on 16 vCPUs (AMD EPYC).", "Our DFT code, DD-RSH-CAM's screened stand-in single point with band energies, 2 runs (6 atoms, 128 k-points): 39 s (bands at 1 k-point) and 54 s (bands at 2 k-points) on 16 vCPUs (AMD EPYC).", "Our DFT code, r²SCAN single point, 2 runs (6 atoms): 6 s (100 k-points) and 9 s (338 k-points) on 4 vCPUs (AMD EPYC).", "Our DFT code, r²SCAN single point with band energies, 4 runs (6 atoms): from 6 s (100 k-points, bands at 39 k-points) to 9 s (100 k-points, bands at 61 k-points) on 4 vCPUs (AMD EPYC), summing to 29 s.", "Our DFT code, HSE06 single point with band energies, 2 runs (6 atoms, 128 k-points): 23 s (bands at 1 k-point) and 40 s (bands at 2 k-points) on 16 vCPUs (AMD EPYC).", "Our DFT code, r²SCAN DFPT Γ-point phonons, permittivity and Born charges with their ground state (6 atoms, 128 k-points, further k-points of its own for the field's response): 25 s on 16 vCPUs (AMD EPYC).", "pydefect, finite-size charge corrections, 9 runs: 2 to 3 s each on 4 vCPUs, summing to 24 s.", "Its runs, timed or not, include those on the perfect crystal, and the semilocal search for the defect's structures."]}}